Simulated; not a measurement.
{"formula": "PtSiS", "space_group": "Pca2_1", "property": "band gap under pressure", "method": {"name": "r²SCAN, from cells of slightly less and more volume with the shape and atoms relaxed, at 0 K", "program": "dft", "known_error": "In our tests of r²SCAN on nine mostly stiff crystals without moments, the gap's dE/d ln V was on average 1.0 eV from the measured one and its dE/dP 7 meV per GPa, though a soft crystal's error per GPa can be many times that."}, "notes": ["The slopes leave out spin–orbit coupling, which can change them.", "The remaining notes are on the crystal's structure and ground state.", "The gap in r²SCAN is typically 20 to 30% too narrow, by our tests."], "structure": {"cell": {"a": 5.799, "b": 5.886, "c": 5.746}, "sites": [["Pt", "4a", 0.0119, 0.2383, 0], ["Si", "4a", 0.1074, 0.1322, 0.3893], ["S", "4a", 0.1112, 0.6408, 0.1032]], "relaxed_in": "r²SCAN", "starting_structure": "a calculated one from the Alexandria database"}, "values": {"gap_slope_with_pressure_meV_per_GPa": 26.4, "gap_slope_with_log_volume_eV": -4.11, "least_direct_gap_slope_with_log_volume_eV": -4.74, "hydrostatic_bulk_modulus_GPa": 156}, "ground_state": {"method": "r²SCAN", "program": "dft", "energy_above_hull_meV_per_atom": 0, "band_gap_eV": 1.45, "band_gap_with_spin_orbit_eV": 1.44, "magnetic_order": "none"}, "notes_on_the_results": {"notes": ["With 2% less and more volume (steps of 0.02 in ln V), and the shape and atoms relaxed, the pressure changes by +3.28 and −2.95 GPa, which is a bulk modulus of 156 GPa. Each 1% of volume changes a by 0.32%, b by 0.37% and c by 0.31%.", "The r²SCAN gap changes by +83 meV when squeezed and by −82 meV when stretched, so dE/d ln V is −4.11 eV and dE/dP is 26.4 meV per GPa.", "The least direct gap changes by +95 meV when squeezed and by −94 meV when stretched, so its dE/d ln V is −4.74 eV and its dE/dP is 30.4 meV per GPa."]}, "run_times": {"this_property": ["r²SCAN relaxation in a fixed cell, 6 runs (12 atoms, 200 k-points): from 10 s (2 steps) to 19 s (4 steps) on 16 vCPUs (AMD EPYC), summing to 84 s.", "r²SCAN single point with band energies, 3 runs (12 atoms, 54 k-points, bands at 47 k-points): 19 to 21 s each on 4 vCPUs (AMD EPYC), summing to 60 s.", "Together these used 26 vCPU-minutes."]}}